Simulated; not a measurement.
{"formula": "RbPb2NpI8", "space_group": "P2/m", "property": "relaxed structure and formation energy", "method": {"name": "r²SCAN+U (U = 1 eV on Np)", "program": "dft", "known_error": "On 18 oxides and halides of Np and Pu in our tests, each left out of the fit of its elements' energies, it missed measured formation enthalpies by 0.04 eV per atom on average, but, partly against estimated enthalpies, it put some halides 0.05 to 0.27 too low."}, "notes": ["A learned potential took the relaxation's first steps, and DFT finished it. No distortion of lower symmetry was looked for, except any that an order of spins or orbitals brings, so the crystal may be unstable against one.", "The values with spin–orbit coupling rest on a further run, with no atom moved and the spins started along c. All the others leave it out. Without spin–orbit coupling, the formation energy of a compound of Pb or Bi is probably too low.", "The hull is built from a list of measured and predicted phases of these elements, in the same method. Most of those were relaxed by a learned potential and then loosely by DFT, which in a few left the potential's cell as it was.", "The energies of the metals with a U, and of O₂, F₂ and Cl₂, each have a shift that is fitted to measured formation enthalpies.", "In our tests on halides, partly against estimated enthalpies, the method favoured trivalent Np too much, by up to 0.25 eV per atom, which bears on the energy above the hull.", "A label such as I1 counts that element's sites, in the structure's order.", "The formation energy is relative to bcc Rb, fcc Pb, Np's fitted energy and solid I₂.", "Our list of phases has no other structure of this formula, so none was compared.", "The moments on neptunium are the spins alone, without the orbital moment, which opposes the spin and is usually as large or larger. The real moments on neptunium, and their order, may be quite different, or they may vanish.", "Neptunium has no stable isotope, so this crystal is radioactive.", "The formation energy isn't corrected for spin–orbit coupling.", "In our tests on NpO₂ and PuO₂, the gap in r²SCAN+U was 0.9 to 1.4 eV too narrow (against the measured gaps in McCleskey et al., J. Appl. Phys. 113, 013515, 2013).", "With spin–orbit coupling a gap in r²SCAN+U is usually too narrow, so it needn't be nearer the real one than the gap without.", "r²SCAN+U can choose the wrong magnetic order, or give one to a crystal that really has none."], "caution": "Some of these results are doubtful; see the notes after them.", "structure": {"cell": {"a": 7.462, "b": 9.801, "c": 7.838, "beta": 90.87}, "sites": [["Rb", "1a", 0, 0, 0], ["Pb", "2l", 0.5, 0.2482, 0.5], ["Np", "1b", 0, 0.5, 0], ["I", "2m", 0.2643, 0, 0.6252], ["I", "2n", 0.2406, 0.5, 0.6679], ["I", "4o", 0.2577, 0.2793, 0.154]], "relaxed_in": "r²SCAN+U (U = 1 eV on Np)", "before_relaxation": {"source": "a calculated one from the Alexandria database", "space_group": "P2/m", "cell": {"a": 7.504, "b": 9.864, "c": 7.857, "beta": 90.9}, "sites": [["Rb", "1a", 0, 0, 0], ["Pb", "2l", 0.5, 0.2496, 0.5], ["Np", "1b", 0, 0.5, 0], ["I", "2m", 0.2654, 0, 0.6227], ["I", "2n", 0.2413, 0.5, 0.6733], ["I", "4o", 0.2545, 0.2826, 0.1541]]}}, "values": {"formation_energy_eV_per_atom": -1.112, "energy_above_hull_meV_per_atom": 56, "band_gap_eV": 2.52, "gap_is_direct": false, "least_direct_gap_eV": 2.57, "density_g_per_cm3": 5.08, "volume_Å3_per_atom": 47.76, "magnetic_order": "ferromagnetic", "kind_of_order_is_decided_in_this_method": false, "net_moment_μB_per_formula_unit": 4.0, "band_gap_with_spin_orbit_eV": 1.66, "dimensions_of_bonding": 3, "is_polar": false, "nearest_neighbours_Å": {"Np–I": 3.12, "Pb–I": 3.17, "Rb–I": 3.55}, "neighbours": {"Rb": "6 I (4 at 3.55 and 2 at 3.56 Å) [RbI₆ octahedron, angles 79 to 101°]", "Pb": "6 I (2 at 3.17, 2 at 3.25 and 2 at 3.41 Å) [PbI₆ octahedron, angles 80 to 97°]", "Np": "6 I (4 at 3.12 and 2 at 3.18 Å) [NpI₆ octahedron]", "I1": "2 Pb at 3.17 Å (100° apart) and 1 Rb at 3.56 Å", "I2": "1 Np at 3.18 Å and 2 Pb at 3.41 Å", "I3": "1 Np at 3.12 Å, 1 Pb at 3.25 Å and 1 Rb at 3.55 Å"}, "lowest_mixture_of_other_formulas": [{"formula": "PbI2", "space_group": "P-3m1", "share_of_atoms": 0.5, "formation_energy_eV_per_atom": -0.768}, {"formula": "Rb2NpI5", "space_group": "Pnma", "share_of_atoms": 0.333, "formation_energy_eV_per_atom": -1.625, "structure_is_from": "Alexandria"}, {"formula": "NpI3", "space_group": "Cmcm", "share_of_atoms": 0.167, "formation_energy_eV_per_atom": -1.453, "structure_is_from": "the Materials Project"}], "energy_above_that_mixture_meV_per_atom": 56}, "notes_on_the_results": {"notes": ["Through its 6 I, Pb shares edges with 2 Pb, and corners with 4 Np. Through its 6 I, Np shares corners with 8 Pb. That count leaves out Rb.", "The magnetic order is undecided, since the lowest states are too close to rank with confidence. The spins lie 7.5 Å or more apart and hardly couple, so they would be paramagnetic at all but the lowest temperatures.", "The gap depends on the order: in r²SCAN+U and on the same k-points, another state, with opposed spins and no net moment, has a gap that is 0.10 eV wider.", "Occupations of the f shells' natural orbitals, out of 1 for each spin, with U = 1 eV on Np: Np, majority 1.00 × 4, 0.05, 0.04, 0.01 and minority 0.04, 0.03 × 2, 0.01 × 3, 0.00. These 5f orbitals are found without spin–orbit coupling, which would mix them, so the real states are combinations of them.", "The electrons with a U may settle in several states, and this is the lowest that a search found in this cell.", "The band gap is indirect, from Γ to the zone-boundary point k = (0, 0, 0.5). Both edges of the gap belong to the majority spin. The least direct gap within one spin lies at the zone-boundary point k = (0.5, 0.5, 0). Here k is in the reciprocal axes of the conventional cell."]}, "run_times": {"relaxation_and_ground_state": ["The learned potential PET-OMat, first guess at the structure, which DFT may not use (12 atoms): 11 s on 4 vCPUs (AMD EPYC).", "r²SCAN+U single point, 16 runs (spin-polarised): from 20 s (12 atoms, 12 k-points, light settings) to 81 s (24 atoms, 8 k-points, light settings) on 4 vCPUs (AMD EPYC), summing to 12 min.", "r²SCAN+U search for the lowest filling of the orbitals, 2 runs (12 atoms, 4 k-points, spin-polarised, light settings): 23 to 43 s each on 4 vCPUs (AMD EPYC).", "r²SCAN+U relaxation, 4 runs (spin-polarised): from 2.2 min (12 atoms, 3×3×3 k-mesh, 9 steps) to 5.2 min (12 atoms, 90 k-points, 2 steps) on 16 vCPUs, summing to 16 min.", "r²SCAN+U single point with band energies, 3 runs (12 atoms, spin-polarised): from 61 s (90 k-points, bands at 26 k-points) to 3.5 min (90 k-points, bands at 58 k-points) on 16 vCPUs, summing to 5.8 min.", "r²SCAN+U+SOC single point with band energies, 2 runs (12 atoms, 12 k-points): 5.4 min (bands at 14 k-points) and 29 min (with a search for the band edges over many further k-points) on 16 vCPUs (Intel Xeon).", "Together these used 16 vCPU-hours."]}}